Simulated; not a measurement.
{"formula": "Mg2GeO4", "space_group": "Imma", "property": "point defect", "of": {"defect": "Ge on Mg's site", "site": ["Mg", "4c", 0.25, 0.25, 0.25]}, "method": {"name": "r²SCAN supercell at one k-point, searched from several starting structures in PBEsol, relaxed in VASP, given its energies by single points in our DFT code, corrected for its size, and set against HSE06's band edges", "program": "VASP 6.6.1 for the supercells' structures, with our DFT code for their energies, our DFT code for the band edges and the permittivity, and pydefect 0.10.1 for the correction", "known_error": "This sort of defect wasn't checked systematically, but donors' levels deeper than 0.1 eV were 0.4 eV from measured ones on average, and anion vacancies' 0.6 eV; formation energies were 0.5 eV off for Schottky and Frenkel pairs, nearly all in halides, and a like calculation of neutral oxygen vacancies was 0.8 eV off. All those tests but the oxygen vacancies' had VASP's energies for the supercells, and not our DFT code's. The cells weren't relaxed again in our DFT code, which would usually change the energies only slightly."}, "notes": ["Charges from +2 to 0 were calculated, in a supercell of 84 atoms whose images lie 10.2 Å apart. There, at one mean-value k-point, away from Γ, VASP relaxed twelve defect structures with PBEsol, and then, with r²SCAN, the best at each charge that the defect held. A relaxation stops, often at its first step in the second functional, once it is predicted to gain under 4 meV more in the first or 8 meV in the second, and that gain is counted. One that runs out of steps may have up to 50 meV left. The size correction (after Kumagai and Oba) uses a static permittivity of 7.1 to 12.8 by axis. Of two sites it is on the one that is lowest at a charge of +2, by 0.51 eV in PBEsol. Its other charges were started only there, and on another site its levels may differ.", "The remaining notes are on the crystal's structure and ground state.", "The gap in r²SCAN is typically 20 to 30% too narrow, by our tests."], "caution": "Some of these results are doubtful; see the notes after them.", "values": {"host_band_gap_eV": 4.93, "stable_charges": [2, 1], "further_charges_may_be_stable": true, "transition_levels": [{"charges": "+2/+1", "above_valence_band_eV": null, "below_conduction_band_eV": null}], "formation_energy_with_fermi_level_at_valence_band_top_eV": {"+2": -6.05, "+1": null}, "formation_energy_with_fermi_level_in_mid_gap_eV": -1.13, "growth_for_these_energies": {"favours_the_defect": "most", "chemical_potentials_from_elements_at_0_K_eV": {"Ge": 0.0, "Mg": -3.26}, "in_equilibrium_with": ["the phases into which the crystal would decompose, in its place", "elemental Ge", "solid MgGeO₃ from the Materials Project", "solid Mg₁₄Ge₅O₂₄ from the Materials Project"]}, "opposite_growth": {"chemical_potentials_from_elements_at_0_K_eV": {"Ge": -3.46, "Mg": -4.99}, "in_equilibrium_with": ["the phases into which the crystal would decompose, in its place", "O₂ gas at 1000 K and 1 bar", "solid MgGeO₃ from the Materials Project", "solid Mg₁₄Ge₅O₂₄ from the Materials Project"], "adds_to_formation_energy_eV": 1.73}, "unpaired_electrons": {"+2": 0, "+1": 1}}, "structure": {"cell": {"a": 5.891, "b": 5.871, "c": 8.355}, "sites": [["Mg", "4c", 0.25, 0.25, 0.25], ["Mg", "4e", 0, 0.25, 0.6396], ["Ge", "4a", 0, 0, 0], ["O", "8h", 0, 0.0141, 0.2208], ["O", "8i", 0.2221, 0.25, 0.0007]], "relaxed_in": "r²SCAN", "starting_structure": "a guess, made by putting other elements into another crystal's structure, and relaxing or resizing it with learned potentials"}, "ground_state": {"method": "r²SCAN", "program": "our DFT code", "energy_above_hull_meV_per_atom": 52, "magnetic_order": "none"}, "notes_on_the_results": {"notes": ["Aligned by the mean electrostatic potential, HSE06's valence-band top lies 0.87 eV below r²SCAN's, and its conduction-band bottom 0.27 eV above r²SCAN's, whose gap is 3.78 eV with the supercell's settings. Unless it is said below, a deep level stays put while those edges move, so its depth changes by that edge's shift.", "The formation energies and levels are from single points in our DFT code with r²SCAN, at the same k-point, on the structures that VASP relaxed: the perfect cell's and the defect's at charges of +2, +1 and 0, and also as the trapped electron distorts it. The elements' energies are our DFT code's too, as the chemical potentials are. The structures, the spins, the orbitals that decide which states count, the band masses and the relaxation that follows a capture are VASP's. So are r²SCAN's own gap and band edges above.", "It isn't known whether the defect can turn negative.", "At a charge of +2, it has 6 O at 1.89 to 1.95 Å, where Mg had 6 O at 2.04 to 2.09 Å. At a charge of +1 the defect has the localised electron. 39% of its orbital is on one Ge, with 53% in all on six O nearby. The Ge's 6 bonds to O, of 1.83 to 2.05 Å, lengthen by between 0.04 and 0.32 Å.", "These energies put the crystal 34 meV per atom above its competing phases of other formulas, so it is taken as level with them, which narrows the chemical potentials' range or fixes them.", "The following capture's numbers are only for information, and aren't settled, since the energy of one of its two charges isn't. At a charge of +1 the defect can capture a hole from the valence-band top, which frees 3.93 eV. The atoms then move, by 2.3 amu^½ Å in mass-weighted distance, and give 1.87 eV to phonons, so the emission peaks at 2.06 eV. Of that relaxation, 0.37 eV is the correction for the cell's size, mostly for the ions' polarisation beyond it. The motion and its forces are only those within the cell. By the forces that set off that motion, the phonons' mean energy is 59 meV, and so the Huang–Rhys factor is 32. That makes the band 0.78 eV wide at half its height in the cold, and 0.87 eV at 300 K. The two states' parabolas cross 0.57 eV up, which is the classical barrier to capture without light. Any error in HSE06's gap passes into these energies.", "These further numbers aren't settled. By r²SCAN's own states, at +2, +1 and 0, without the trapped one, the metastable (+1/0) lies 0.75 eV below the conduction-band bottom, and (+2/0) lies 0.34 eV below the conduction-band bottom. A carrier in a wide orbital is counted from its band edge there, and moves with it from r²SCAN to HSE06. The energy of so spread an electron depends on the cell. At its one k-point, the perfect crystal's lowest empty level lies 0.82 eV above the conduction-band bottom.", "At a charge of +1 the electron is loosely trapped. In our tests such ones came out up to 1.1 eV deeper than in HSE06, so that charge's energy and levels aren't settled. Whether a charge more negative than +1 is stable isn't known, since that turns on an energy that this method can't give.", "These numbers aren't settled, and are only for information. With the Fermi level at the valence-band top, the formation energy came out at −2.12 eV at a charge of +1 and 2.75 eV or less at 0. A bound isn't a run's energy, but that of the next charge with a weakly bound carrier added. A localised carrier's energy is from an orbital of the distorted cell without it, and moves with its band edge from r²SCAN to HSE06. Counted from the valence-band top, the runs put the level (+2/+1) at 3.93 eV.", "O₂ is taken as no richer than at 1000 K and 1 bar, and all else is at 0 K. With the Fermi level less than 3.03 eV above the valence-band top its energy is below zero, so it would form until it had pushed the Fermi level back.", "Only the nearest neighbours are listed, so longer bonds may be left out. HSE06 often makes so wide a gap too narrow, by a few tenths of an eV or, in the widest, by over 2 eV, so levels may lie further from one edge or both than is given, and one just inside the true gap may be missed. The edges' error also passes into the formation energies of charged states, and of those with a shallow or localised carrier.", "The remaining notes are on the crystal's structure and ground state.", "The crystal lies 52 meV per atom above another structure of this formula, a measured one (COD 9010486) in space group Fd-3m."]}, "run_times": {"this_property": ["Our DFT code, r²SCAN single point (14 atoms, 72 k-points): 4 s on 4 vCPUs (AMD EPYC).", "Our DFT code, HSE06 single point with band energies (14 atoms, 48 k-points, bands at 2 k-points): 36 s on 16 vCPUs (AMD EPYC).", "Our DFT code, r²SCAN single point with band energies (14 atoms, 5×5×5 k-mesh, bands at 4 k-points): 5 s on 4 vCPUs (AMD EPYC).", "Our DFT code, r²SCAN DFPT Γ-point phonons, permittivity and Born charges with their ground state (14 atoms, 72 k-points, further k-points of its own for the field's response): 20 s on 16 vCPUs (AMD EPYC).", "pydefect, finite-size charge corrections, 16 runs: 2 to 3 s each on 4 vCPUs, summing to 36 s.", "Our DFT code, r²SCAN single point, 5 runs (84 atoms, 1 k-point): from 26 s (charged cell) to 73 s (spin-polarised, charged cell) on 4 vCPUs (Intel Xeon), summing to 4.0 min.", "Our DFT code, r²SCAN single point with band energies (14 atoms, 5×5×5 k-mesh, bands at 16 k-points): 10 s on 4 vCPUs (Intel Xeon).", "Its runs, timed or not, include those on the perfect crystal, and any on an element, but not those behind its hull of competing phases."]}}